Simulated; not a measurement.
{"step": "Ta(NH)F3* → Ta(NH)F2* + F*", "face": "ε-TaN(10-11)", "about": "Part of a network of reactions for the thermal atomic layer deposition of TaN on itself. The slab was cut from the crystal at rev-vdW-DF2's lattice (a = 5.210, c = 2.913 Å), and is 9.2 Å thick, with its lowest 58% of atoms held and N outermost. In rev-vdW-DF2 it had the lowest surface energy of 12 endings with the film's own formula, of 4 low-index faces that aren't polar, each in its smallest cell. In rev-vdW-DF2's tests of this slab with Cl, CO and an adatom, a finer k-mesh than the energies' moved an energy of adsorption by up to 0.02 eV (0.7%), a wider cell (where the site was the same) by 0.006 eV (0.3%), and more held layers by 0.03 eV (1.1%), where the percentages are of those energies' mean size. Vibrations are taken on a rigid slab, so by the reduced mass the stretch of a bond to one of its N, other than H's, can be a quarter or more too low. The film is taken to be this form of the crystal, though it may grow in another, or be amorphous.", "method": "Plane-wave PAW DFT in our DFT code. rev-vdW-DF2 made the structures and vibrations, from starts that learned potentials proposed, and r²SCAN+rVV10, optB88-vdW and RPBE are single points on those structures. optB88-vdW is close kin to rev-vdW-DF2, so their agreement shows little, and RPBE has no dispersion, so it binds large fragments too weakly. A star marks what is adsorbed. Each fragment is alone in its cell on a clean face, where a film that grows is crowded and rough. Energies are electronic, with no zero-point energy unless they say so. The slab is Ta48N48, with its lowest 56 atoms held, in a cell of 1.12 nm² by 25 Å, with a dipole correction. Its k-mesh is 2×2 shifted for structures and 3×3 shifted for energies, which are extrapolated from a Gaussian smearing of 0.2 eV. Each energy had a search for lower electronic states. rev-vdW-DF2's also tested for a magnet, and the other methods have spin only where it found one. Wavenumbers are with the slab held still, so by the reduced mass the stretch of a bond to one of its atoms is too low, by up to about half where that atom is much the lighter. Reactants and products are each at their lowest found, and apart, from runs that aren't among those timed here. Atoms count as bonded within 1.22 times the sum of their covalent radii plus 0.1 Å, and hollows of different stacking aren't told apart.", "search": "The learned potential PET-MAD began 18 scans and 40 guesses with the bonds half made, and refined the lowest, which it also tried at 24 other places. Another learned potential climbed from 32 copies of the lowest tops. DFT tried 2 of the lowest paths, and a lower one may exist. Moves between sites and conformers are taken to be faster than the step. One calculator jumped between all these structures, which is the likely cause of any warning on its trajectory's energy.", "known_errors": ["Against 15 barriers of small molecules on Ru, Rh, Ir and NiAl, derived from measurements (three are those of functionals that match molecular beams, one of them RPBE), the mean absolute error was 0.41 eV (46% of the mean size) in rev-vdW-DF2, 0.50 (55%) in r²SCAN+rVV10, 0.35 (39%) in optB88-vdW and 0.16 (18%) in RPBE. On average rev-vdW-DF2 put the 7 from the gas 0.56 eV (77%) too low, the 5 splittings on the surface 0.29 eV (31%) too low and the 3 recombinations 0.28 eV (22%) too high. In rev-vdW-DF2, 29 differences between them of over 0.2 eV (0.87 on average) were 58% off, and 86% had the right sign. So rev-vdW-DF2 missed our pass mark (0.2 eV and 25%, with differences under 50% off and 85% right in sign). RPBE met it. Trends between faces are barely tested. No measured case had a halogen, a precursor or a large ligand, or was on Mo or a silicide.", "In all 26 whole reactions that were checked against tabulated enthalpies (of metal halides, carbonyls and RuO₄), all four methods put the way from the gaseous precursor to the film too far uphill, by a mean 1.6 to 1.9 eV a molecule (47% to 57% of the mean size). Their spread doesn't show this error, and how it's shared among the steps is unknown.", "A random 162 steps were searched again on PET-MAD alone, about three times as hard and from another seed. In rev-vdW-DF2 its top was over 0.1 eV lower (about 14% of a typical barrier) in 24, and that much higher in 11. Only 10 of the lower ones were converged saddles that lead to the products, and those were at most 0.5 eV lower.", "As a test of the program alone, VASP made r²SCAN+rVV10 single points on the same structures for 1099 steps of smaller fragments without spin. Its barriers differed from our DFT code's by a mean 0.004 eV (0.6% of their mean size), and by at most 0.03."], "outcome": "The top is a saddle that was converged on DFT's forces, with a negative curvature along its mode. DFT relaxations from its two sides gave the structures before and after it. Those could stop at 0.05 eV/Å, so either may be a shelf and no true minimum.", "top_above_the_reactants_eV": {"rev-vdW-DF2": 0.38, "r²SCAN+rVV10": 0.45, "optB88-vdW": 0.4, "RPBE": 0.62, "range": "0.24 eV, 52% of their mean size (0.07 eV without RPBE)"}, "reaction_energy_eV": {"rev-vdW-DF2": -0.49, "r²SCAN+rVV10": -0.49, "optB88-vdW": -0.52, "RPBE": -0.45, "range": "0.07 eV, 14% of their mean size (0.03 eV without RPBE)", "signs": "agree"}, "rates": {"about": "By transition-state theory, at kT/h over the highest in free energy of the top and the two sides, with no tunnelling, diffusion or count of equivalent paths. Where two fragments meet, a constant is per site, and is to be multiplied by both coverages. The adsorbate's atoms vibrate harmonically on a rigid slab, with imaginary modes and those under 50 cm⁻¹ raised to that, which understates the entropy of what is loosely bound.", "°C": [200, 300, 400], "forward": {"rev-vdW-DF2_zero_point_change_to_the_top_eV": -0.04, "rev-vdW-DF2_prefactor_over_the_top_at_300_°C_per_s": "9.5e+12", "log10_rate_constant_per_s": {"rev-vdW-DF2": [9.3, 10.0, 10.5], "r²SCAN+rVV10": [8.6, 9.5, 10.0], "optB88-vdW": [9.1, 9.8, 10.4], "RPBE": [6.8, 7.9, 8.7], "range": [2.5, 2.1, 1.8], "range_without_RPBE": [0.7, 0.5, 0.5]}}, "backward": {"rev-vdW-DF2_zero_point_change_to_the_top_eV": -0.01, "rev-vdW-DF2_prefactor_over_the_top_at_300_°C_per_s": "4.0e+12", "log10_rate_constant_per_s": {"rev-vdW-DF2": [3.4, 5.0, 6.1], "r²SCAN+rVV10": [2.7, 4.5, 5.7], "optB88-vdW": [2.9, 4.6, 5.8], "RPBE": [1.4, 3.3, 4.7], "range": [2.0, 1.7, 1.4], "range_without_RPBE": [0.7, 0.5, 0.4]}}}, "in_rev-vdW-DF2": {"apart": {"Ta(NH)F3*": "Ta to 1 N and 4 Ta; F to 1 Ta; N to 2 Ta", "Ta(NH)F2*": "Ta to 1 N and 4 Ta; F to 1 Ta; N to 2 Ta", "F*": "F to 1 Ta"}, "along_the_path": {"before": {"eV_against_the_top_on_the_structures_mesh": -0.04, "parting_Ta1–F3_Å": 2.65, "bonded": "Ta to 2 N and 4 Ta; F to 1 Ta; F to 2 Ta; N to 2 Ta"}, "top": {"eV_against_the_top_on_the_structures_mesh": 0.0, "parting_Ta1–F3_Å": 2.87, "bonded": "Ta to 2 N and 4 Ta; F to 1 Ta; F to 2 Ta; N to 2 Ta"}, "after": {"eV_against_the_top_on_the_structures_mesh": -0.66, "parting_Ta1–F3_Å": 4.08, "bonded": "Ta to 2 N and 4 Ta; F to 1 Ta (×2); N to 2 Ta"}}, "at_the_top": {"bonds_to_the_slab_Å": {"Ta1–N(s)": [1.99, 2.19], "Ta1–Ta(s)": [2.91, 3.11, 3.12, 3.5], "F2–Ta(s)": [2.44], "F3–Ta(s)": [2.04, 2.59], "N5–Ta(s)": [2.19, 2.39]}, "own_bonds_Å": {"Ta1–F2": 2.0, "Ta1–F4": 1.9, "Ta1–N5": 1.98, "N5–H6": 1.02}, "bader_charge_e": -0.72, "bader_charges_e": {"Ta1": 2.46, "F2": -0.73, "F3": -0.76, "F4": -0.66, "N5": -1.44, "H6": 0.4}, "work_function_eV": {"clean": 4.28, "with_it": 4.51}, "d_band_centre_of_the_bonded_atoms_when_clean_eV": 0.92, "largest_move_of_a_slab_atom_Å": 0.2, "wavenumbers_cm-1": "107i 65 88 116 139 150 178 192 239 265 413 448 476 619 628 686 756 3405", "structure_Å": "Ta1 0.00 0.00 1.15; F2 0.30 1.96 1.45; F3 -2.48 1.42 0.82; F4 -0.50 -0.24 2.96; N5 1.60 -1.15 0.92; H6 2.05 -1.69 1.66; Ta(s) -1.56 0.25 -1.29; Ta(s) 0.41 2.87 -0.80; Ta(s) 0.48 -2.41 -0.78; N(s) 0.51 0.80 -0.83; Ta(s) 2.62 0.17 -0.51; N(s) -1.15 -1.30 0.17; Ta(s) -2.81 2.94 -0.50"}}, "run_times": ["a search for a fragment's poses with the learned potential PET-MAD (102 atoms): 663 s on 16 vCPUs (Intel Xeon).", "a search for a step's saddles with the learned potential PET-MAD (102 atoms): 881 s on 16 vCPUs (Intel Xeon).", "rev-vdW-DF2 search for a saddle and its ends in our DFT code, with the learned potential PET-MAD choosing the steps (102 atoms): 925 s on 16 vCPUs (AMD EPYC).", "rev-vdW-DF2 relaxation of a slab in our DFT code (96 atoms): 72 s on 16 vCPUs (AMD EPYC).", "rev-vdW-DF2 single point on a slab in our DFT code, with a search for lower electronic states, 3 runs (96 to 102 atoms): 51 to 1,028 s each on 16 vCPUs (AMD EPYC, Intel Xeon).", "r²SCAN+rVV10 single point on a slab in our DFT code, with a search for lower electronic states, 2 runs (96 to 102 atoms): 328 to 514 s each on 16 vCPUs (AMD EPYC, Intel Xeon).", "optB88-vdW single point on a slab in our DFT code, with a search for lower electronic states, 2 runs (96 to 102 atoms): 78 to 110 s each on 16 vCPUs (AMD EPYC).", "RPBE single point on a slab in our DFT code, with a search for lower electronic states, 2 runs (96 to 102 atoms): 86 to 153 s each on 16 vCPUs (AMD EPYC, Intel Xeon).", "searches for saddles and their ends with a learned potential, and not DFT (102 atoms): 35 s on one shared H100.", "rev-vdW-DF2 force constants of an adsorbate by finite differences in our DFT code (102 atoms): 1,537 s on 16 vCPUs (Intel Xeon)."]}